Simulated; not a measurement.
{"title": "The residual resistivity of Cu3Al (space group Pmmn) with a long-range order of 0.75", "composition, at.%": {"Al": 25.0, "Cu": 75.0}, "the perfect crystal": "Cu3Al (space group Pmmn), Pmmn (59)", "series": ["The residual resistivity of Cu3Al (space group Pmmn) as it loses its order", "The residual resistivity of aluminides with a long-range order of about 0.75"], "method": "The Kubo–Greenwood formula, summed by our own script on the levels and velocities of plane-wave PAW DFT in VASP 6.6.1, in r²SCAN, PBEsol and LDA, all on structures that PBEsol relaxed at 400 eV on 2×2×2 k-points. Each method has one self-consistent run on each cell, on 8 other inequivalent k-points, at 400 eV, with a Gaussian smearing of 0.1 eV and the PBE PAW datasets Al and Cu. The runs have no spin, and no moments were tried. A periodic cell conducts perfectly by itself, so each one's conductivity, as a mean over directions, was summed with an added scattering rate η of 0.1 to 0.5 eV (a Lorentzian's half width), and fitted to 1/(ρ + aη) + cη. The result is the cells' mean ρ, and the extrapolation is our own. The atoms are at rest, so it leaves out phonons, as well as grain boundaries, surfaces, spin–orbit coupling and localisation beyond the cell.", "structures found by": "Three supercells of different shapes each had 48 Al and 144 Cu sites. In each, 9 random atoms of each element swapped places. The long-range order is 1 less the shares of each element's sites that hold the other, so that 0 is random. Each cell was shaken and relaxed on the learned potential PET-MAD, and PBEsol then relaxed its atoms and its cell. The disorder is frozen in, and wasn't annealed. We didn't calculate whether the crystal would hold so much, or would hold it in this form, so a real film may instead have other defects, clusters or a second phase.", "our tests": "We compared about 680 of our results with about 3 defects for each 100 sites, in PBEsol, with the dilute limit by another method and program, which they needn't match exactly. In hosts with ample carriers, about 530 defects with no spin gave a median of 0.99 times that limit, with four fifths between 0.78 and 1.22 times, and all between 0.3 and 2.5. Another 70 weak scatterers, whose limit is under 5 µΩ·cm, gave 0.8 to 2.3 times, and 34 that were run with spin 0.2 to 1.9. In semimetals and other hosts with few carriers, 46 gave 0.1 to 3.3 times. That leaves out the cases that we call unresolved and ten whose guests lay in another place, and no larger amount was compared. The functionals share these errors, so their spread is no bound on them.", "lab check": "This method narrowly passed its lab check on crystals. r²SCAN (or PBEsol, for three with moments) was off by a factor of 1.32 on average, where our limit for passing is 1.35, against the measured residual resistivities of 21 crystals with 2 to 26% of vacancies or solutes. It gave 0.6 to 1.3 times the measured value, but 3.5 times for one nitride whose perfect crystal is unstable. It put in the right order all ten pairs that differ only in amount, and whose measured values differ by over 20%. None had interstitials or exchanged atoms, and none was of NiAl, TiN, Ru, Mo, Rh or Ir.", "results": {"r²SCAN": {"the residual resistivity, in µΩ·cm": 12.2, "the same from each cell alone, µΩ·cm": [14.7, 11.1, 10.8], "the same from η of 0.2 to 0.6 eV, µΩ·cm": 12.9, "the same for the perfect crystal, which should give zero, µΩ·cm": 0.5, "states at the Fermi level, per eV and atom": 0.31, "the perfect crystal's states there": 0.29, "energy over the perfect crystal, eV per atom": 0.031}, "PBEsol": {"the residual resistivity, in µΩ·cm": 11.7, "the same from each cell alone, µΩ·cm": [14.1, 10.7, 10.3], "the same from η of 0.2 to 0.6 eV, µΩ·cm": 12.4, "the same for the perfect crystal, which should give zero, µΩ·cm": 0.6, "states at the Fermi level, per eV and atom": 0.32, "the perfect crystal's states there": 0.31, "energy over the perfect crystal, eV per atom": 0.032}, "LDA": {"the residual resistivity, in µΩ·cm": 11.4, "the same from each cell alone, µΩ·cm": [13.8, 10.4, 9.9], "the same from η of 0.2 to 0.6 eV, µΩ·cm": 12.1, "the same for the perfect crystal, which should give zero, µΩ·cm": 0.6, "states at the Fermi level, per eV and atom": 0.32, "the perfect crystal's states there": 0.31, "energy over the perfect crystal, eV per atom": 0.036}}, "the methods' range, as % of their mean": 7, "each element's rough share of the states at the Fermi level within the atoms' spheres, in r²SCAN, %": {"Al": 10, "Cu": 90}, "the relaxed cells, in PBEsol": {"density, g/cm³": 7.52, "the perfect crystal's density, g/cm³": 7.58, "swelling over the perfect crystal with as many sites, % by volume (unsure by 0.5 points or more)": 0.8, "the largest principal strain of any cell against the perfect crystal, at equal volumes, % (unsure by up to 2 points)": 0.4, "rms move of the atoms from their sites, Å": 0.06, "shortest and typical distance from an atom of the first element to the nearest of the second, Å": {"Al–Al": [2.61, 2.7], "Al–Cu": [2.47, 2.51], "Cu–Cu": [2.49, 2.54]}}, "the first cell": {"vectors, Å": [[-8.392, -10.295, 0.005], [-8.365, 5.13, -8.891], [8.386, -5.138, -8.915]], "atoms, Å": [["Al", -12.56, -5.17, -5.92], ["Al", -8.44, -5.04, -10.3], ["Al", -6.27, -2.48, -11.86], ["Al", -6.2, -5.14, -11.9], ["Al", -6.29, -2.56, -7.41], ["Al", 0.01, -10.3, -10.4], ["Al", -6.28, -2.59, -2.96], ["Al", 0.01, -5.16, -14.83], ["Al", -6.19, 2.57, -7.25], ["Al", -8.36, 3.84, -8.2], ["Al", -4.18, -10.31, -10.39], ["Al", -2.1, -7.84, -7.51], ["Al", -2.11, -6.45, -5.14], ["Al", -12.58, -5.14, -10.38], ["Al", -10.48, -2.69, -11.79], ["Al", -10.57, -1.3, -9.49], ["Al", -4.34, -5.12, -5.91], ["Al", -2.16, -2.46, -7.42], ["Al", -2.15, -5.16, -7.56], ["Al", -2.1, -2.6, -2.98], ["Al", -4.19, -5.15, -14.8], ["Al", -2.17, -2.65, -16.31], ["Al", -4.17, -0.07, -10.37], ["Al", -10.54, -7.66, -11.94], ["Al", -2.05, -0.1, -11.99], ["Al", -4.18, -0.01, -5.93], ["Al", -10.48, -7.7, -7.42], ["Al", 4.21, -5.16, -10.39], ["Al", -8.36, -5.15, -14.82], ["Al", 2.09, -7.7, -7.43], ["Al", 0.0, -5.21, -10.5], ["Al", 2.13, -2.6, -11.86], ["Al", 0.12, -5.15, -5.88], ["Al", 2.22, -2.52, -7.38], ["Al", 0.07, -3.81, -8.23], ["Al", -8.4, 0.0, -10.43], ["Al", 2.1, -2.5, -3.07], ["Al", -6.27, 1.31, -9.58], ["Al", 0.09, -0.12, -10.33], ["Al", -6.2, -7.82, -11.91], ["Al", -8.38, -7.71, -10.27], ["Al", -8.39, -10.28, -5.93], ["Al", -6.3, -7.71, -7.43], ["Al", -8.38, -10.23, -1.6], ["Al", -6.3, -7.71, -2.96], ["Al", -8.37, -10.26, -14.75], ["Al", -6.3, -7.75, -16.31], ["Al", -2.09, -12.89, -7.43], ["Cu", -10.49, -2.59, -7.34], ["Cu", -4.18, -7.73, -14.79], ["Cu", -10.48, -5.14, -7.4], ["Cu", -12.58, -3.86, -8.12], ["Cu", -4.23, -6.45, -17.01], ["Cu", -10.46, -3.88, -5.17], ["Cu", -2.09, -6.45, -14.07], ["Cu", -8.4, -2.53, -10.32], ["Cu", -8.35, -3.86, -12.58], ["Cu", -0.02, -6.45, -3.72], ["Cu", -6.28, -3.86, -9.66], ["Cu", -6.3, -1.27, -9.62], ["Cu", -8.39, -5.14, -5.92], ["Cu", -8.4, -2.59, -5.91], ["Cu", -6.32, -5.13, -7.46], ["Cu", -8.4, -3.82, -8.1], ["Cu", -8.4, -1.27, -8.14], ["Cu", -6.34, -3.85, -5.18], ["Cu", -6.28, -1.29, -5.18], ["Cu", 0.0, -7.74, -10.38], ["Cu", -6.28, -5.15, -2.98], ["Cu", -0.01, -9.02, -12.62], ["Cu", 0.0, -6.48, -12.64], ["Cu", 2.11, -9.02, -9.65], ["Cu", 2.1, -6.44, -9.65], ["Cu", 0.01, -2.57, -14.85], ["Cu", -6.28, 0.02, -7.39], ["Cu", -8.37, 1.3, -8.15], ["Cu", 2.12, -3.88, -14.05], ["Cu", -6.27, -11.58, -14.04], ["Cu", -2.08, -7.74, -11.88], ["Cu", -4.18, -7.73, -10.37], ["Cu", -2.08, -10.31, -11.89], ["Cu", -4.13, -9.03, -12.61], ["Cu", -4.14, -6.46, -12.58], ["Cu", -2.1, -9.05, -9.7], ["Cu", -2.11, -6.47, -9.69], ["Cu", -4.19, -10.28, -5.96], ["Cu", -4.19, -7.71, -5.95], ["Cu", -2.09, -10.33, -7.46], ["Cu", -4.2, -9.01, -8.16], ["Cu", -4.21, -6.43, -8.19], ["Cu", -2.11, -9.01, -5.21], ["Cu", -4.23, -7.71, -1.46], ["Cu", -10.47, -5.16, -11.9], ["Cu", -4.2, -9.02, -3.74], ["Cu", -4.2, -6.46, -3.7], ["Cu", -10.51, -3.86, -9.57], ["Cu", -4.16, -5.14, -10.38], ["Cu", -2.08, -2.62, -11.88], ["Cu", -4.18, -2.59, -10.37], ["Cu", -2.11, -5.17, -11.88], ["Cu", -4.16, -3.82, -12.59], ["Cu", -4.16, -1.28, -12.64], ["Cu", -2.08, -3.84, -9.67], ["Cu", -2.07, -1.27, -9.67], ["Cu", -4.2, -2.58, -5.9], ["Cu", -4.21, -3.86, -8.17], ["Cu", -4.21, -1.29, -8.16], ["Cu", -2.1, -3.91, -5.25], ["Cu", -2.09, -1.29, -5.19], ["Cu", -4.21, -5.15, -1.49], ["Cu", 4.2, -7.73, -10.38], ["Cu", -2.13, -5.19, -2.94], ["Cu", -4.19, -3.87, -3.7], ["Cu", -4.18, -1.3, -3.71], ["Cu", -10.47, 1.25, -9.63], ["Cu", -2.09, -1.3, -0.74], ["Cu", -4.2, -2.58, -14.81], ["Cu", -2.1, -5.17, -16.27], ["Cu", 4.17, -9.04, -8.19], ["Cu", 4.19, -6.44, -8.16], ["Cu", -2.09, -3.87, -14.06], ["Cu", -2.09, -1.35, -14.13], ["Cu", -4.19, 2.55, -10.39], ["Cu", -4.17, 1.26, -12.62], ["Cu", -4.21, -11.54, -3.75], ["Cu", -2.08, 1.27, -9.71], ["Cu", -10.5, -6.43, -9.65], ["Cu", -12.52, -7.73, -5.88], ["Cu", -2.09, 0.04, -7.46], ["Cu", -4.16, 1.29, -8.17], ["Cu", -12.57, -6.43, -8.15], ["Cu", -10.47, -9.01, -5.17], ["Cu", -10.46, -6.44, -5.16], ["Cu", -10.47, -7.73, -2.96], ["Cu", -4.16, -12.88, -10.37], ["Cu", -2.1, 0.0, -2.99], ["Cu", -4.16, 1.28, -3.69], ["Cu", -4.16, -11.61, -12.6], ["Cu", 6.3, -3.88, -9.67], ["Cu", -2.09, -11.61, -9.67], ["Cu", -0.02, -7.71, -5.93], ["Cu", -6.28, -5.15, -16.31], ["Cu", 0.02, -9.01, -8.17], ["Cu", -0.02, -6.41, -8.17], ["Cu", -6.28, -3.84, -14.08], ["Cu", -6.23, -1.27, -14.08], ["Cu", 0.01, -2.63, -10.42], ["Cu", 2.12, -5.16, -11.88], ["Cu", 0.0, -3.87, -12.64], ["Cu", 0.03, -1.34, -12.62], ["Cu", 2.13, -3.88, -9.64], ["Cu", -6.24, -11.61, -9.62], ["Cu", 0.01, -2.59, -5.96], ["Cu", 2.13, -5.12, -7.43], ["Cu", 0.03, -1.31, -8.14], ["Cu", 2.15, -3.84, -5.2], ["Cu", -6.27, -11.52, -5.22], ["Cu", 0.01, -2.55, -1.52], ["Cu", -6.26, 0.05, -11.86], ["Cu", -0.01, -3.83, -3.74], ["Cu", -0.01, -1.28, -3.76], ["Cu", -14.66, -6.43, -9.64], ["Cu", -6.27, -10.33, -11.88], ["Cu", -8.38, -8.98, -12.54], ["Cu", -8.34, -6.45, -12.54], ["Cu", -6.27, -9.01, -9.65], ["Cu", -6.28, -6.4, -9.68], ["Cu", -8.39, -7.7, -5.94], ["Cu", -6.28, -10.27, -7.44], ["Cu", -8.39, -9.03, -8.16], ["Cu", -8.39, -6.39, -8.13], ["Cu", -6.27, -8.99, -5.21], ["Cu", -6.32, -6.43, -5.19], ["Cu", -0.01, -12.85, -10.38], ["Cu", -6.29, -10.26, -3.01], ["Cu", -8.39, -8.96, -3.75], ["Cu", -8.39, -6.43, -3.72], ["Cu", -14.67, -3.88, -9.62], ["Cu", 2.1, -11.56, -9.64], ["Cu", -8.38, -7.71, -14.78], ["Cu", -14.68, -5.18, -7.41], ["Cu", -0.01, -14.16, -8.17], ["Cu", 0.0, -11.59, -8.17], ["Cu", -6.27, -9.05, -14.09], ["Cu", -6.28, -6.46, -14.08], ["Cu", 4.21, -5.14, -5.95], ["Cu", -4.15, -12.85, -5.91], ["Cu", -2.07, -0.04, -16.31], ["Cu", 4.23, -3.87, -8.16], ["Cu", -4.15, -11.57, -8.16], ["Cu", -2.09, 1.27, -14.1], ["Cu", -2.1, -11.54, -5.22]]}, "run_times": ["relaxations with the learned potential PET-MAD, and not DFT, 4 runs (192 atoms): 29 to 35 s each on 4 vCPUs (AMD EPYC, Intel Xeon).", "PBEsol relaxation, in VASP, 4 runs (192 atoms): 1,468 to 2,299 s each on 32 vCPUs (AMD EPYC).", "r²SCAN single point with optical matrix elements, in VASP, 6 runs (192 atoms): 1,990 to 3,628 s each on 32 vCPUs (AMD EPYC, Intel Xeon).", "PBEsol single point with optical matrix elements, in VASP, 6 runs (192 atoms): 1,241 to 2,949 s each on 32 vCPUs (AMD EPYC, Intel Xeon).", "LDA single point with optical matrix elements, in VASP, 6 runs (192 atoms): 1,315 to 2,552 s each on 32 vCPUs (AMD EPYC, Intel Xeon)."]}